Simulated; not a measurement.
{"formula": "Pd", "space_group": "Im-3m", "property": "relaxed structure and formation energy", "method": {"name": "r²SCAN", "program": "dft", "known_error": "On elements in our tests, it missed measured volumes by 1.5% on average. Its competing phases and elements may have used any of our builds. Put on one zero, their energies agreed within 0.13 meV per atom in nine of ten, but about one magnetic run in fifty ended in another state."}, "notes": ["A learned potential took the relaxation's first steps, and DFT finished it. No distortion of lower symmetry was looked for, except any that an order of spins or orbitals brings, so the crystal may be unstable against one.", "The hull is built from a list of measured and predicted phases of these elements, in the same method. Most of those were relaxed by a learned potential and then loosely by DFT, which in a few left the potential's cell as it was.", "In our tests the cohesive energies of 22 transition metals missed by 0.4 eV per atom on average, and a compound carries its elements' errors in proportion.", "The states at the Fermi level are averaged over about 0.1 eV."], "structure": {"cell": {"a": 3.11}, "sites": [["Pd", "2a", 0, 0, 0]], "relaxed_in": "r²SCAN", "before_relaxation": {"source": "a calculated one from the Open Quantum Materials Database", "space_group": "Im-3m", "cell": {"a": 3.133}, "sites": [["Pd", "2a", 0, 0, 0]]}}, "values": {"formation_energy_eV_per_atom": 0.054, "energy_above_hull_meV_per_atom": 54, "cohesive_energy_eV_per_atom": 4.05, "band_gap_eV": 0.0, "states_at_fermi_level_per_eV_per_atom": 1.23, "unenhanced_sommerfeld_coefficient_mJ_per_K2_per_mol_of_atoms": 2.91, "density_g_per_cm3": 11.75, "volume_Å3_per_atom": 15.03, "magnetic_order": "none", "dimensions_of_bonding": 3, "is_polar": false, "nearest_neighbours_Å": {"Pd–Pd": 2.69}, "neighbours": {"Pd": "14 Pd (8 at 2.69 and 6 at 3.11 Å)"}}, "measured": ["Measured on Pd (Fm-3m): Sommerfeld coefficient 9.4 mJ/(K²·mol of atoms).", "Measured on Pd (Fm-3m): Sommerfeld coefficient 9.42 mJ/(K²·mol of atoms) (low-temperature calorimetry).", "Measured on Pd (Fm-3m): band gap 0 eV (a metal, no gap).", "Measured on Pd (phase not stated): band gap 0 eV (a metal, no gap).", "Measured on Pd (Fm-3m): cohesive energy 3.89 eV per atom (tabulated as surface binding energy, taken equal to cohesive energy).", "Measured on Pd (Fm-3m): cohesive energy 3.89 eV per atom (0 K).", "Measured on Pd (fcc, Fm-3m): cohesive energy 3.91 eV per atom.", "Measured on Pd (Fm-3m): density 12.02 g/cm³ (wrought metal).", "Measured on Pd (cubic, Fm-3m): density 12.02 g/cm³ (293 K).", "Measured on Pd (cubic, Fm-3m): density 12 g/cm³ (293 K).", "Measured on Pd (Fm-3m): volume 14.71 Å³/atom (diffraction).", "Measured on Pd (Fm-3m): volume 14.75 Å³/atom (diffraction)."], "notes_on_the_results": {"notes": ["The formation energy is relative to fcc Pd (ferromagnetic in r²SCAN, unlike the real metal; the moments lower that metal by about 10 meV per Pd atom).", "Another structure of this formula, a measured one (COD 9008478) in space group Fm-3m, lies 54 meV per atom below the crystal. That structure has a formation energy of 0.000 eV per atom and 15.0 Å³ per atom, and is listed with 1 atom in its primitive cell. On its own mesh of k-points, that structure's gap is zero in r²SCAN.", "No lower state came from starting with parallel or opposed spins."]}, "run_times": {"relaxation_and_ground_state": ["The learned potential PET-MAD, first guess at the structure, which DFT may not use (1 atom): 11 s on 4 vCPUs (AMD EPYC).", "r²SCAN single point, 5 runs: from 4 s (1 atom, 9×9×9 k-mesh, spin-polarised) to 9 s (2 atoms, 2,048 k-points, spin-polarised, light settings) on 4 vCPUs (AMD EPYC), summing to 27 s.", "r²SCAN relaxation, 2 runs (1 atom, 5 steps): 6 s (19×19×19 k-mesh) and 9 s (25×25×25 k-mesh) on 4 vCPUs (AMD EPYC).", "r²SCAN single point with band energies (1 atom, 15×15×15 k-mesh, bands at 413 k-points): 5 s on 4 vCPUs (AMD EPYC).", "Together these used 3.9 vCPU-minutes."]}}